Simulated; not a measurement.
{"formula": "MgMnO2", "space_group": "Pmmn", "property": "effective masses", "method": {"name": "r²SCAN+U without spin–orbit coupling or phonons, as the bare bands' conductivity masses, averaged over each edge's carriers at 300 K", "program": "The DFT code and BoltzTraP2 26.3.1", "known_error": "We have no test on magnets, whose masses depend strongly on the functional and the U."}, "notes": ["A carrier's mass is the harmonic mean over directions.", "The distance to the next band is the least at one k-point, among the states within 0.1 eV of the edge.", "The moments are held in their order, which a real crystal may have lost at 300 K. Another order, even of nearly the same energy, can halve or double a heavy mass.", "These masses can depend strongly on the U, and with the same U two codes differed by a quarter in one of our tests. Real carriers in such a crystal may hop as small polarons, which are left out.", "The remaining notes are on the crystal's structure and ground state.", "In our tests on oxides of divalent Mn or Ni, the gap in r²SCAN with a U was mostly too narrow, by up to 1.8 eV.", "r²SCAN+U can choose the wrong magnetic order, or give one to a crystal that really has none."], "caution": "The crystal's structure or ground state is in some doubt; see the notes after the results.", "structure": {"origin_choice": 2, "cell": {"a": 3.042, "b": 4.331, "c": 6.168}, "sites": [["Mg", "2a", 0.25, 0.25, 0.1205], ["Mn", "2a", 0.25, 0.25, 0.6278], ["O", "2b", 0.25, 0.75, 0.1133], ["O", "2b", 0.25, 0.75, 0.6402]], "relaxed_in": "r²SCAN+U (U = 1.7 eV on Mn)", "starting_structure": "a calculated one from the Open Quantum Materials Database"}, "values": {"electron_mass_mₑ": 0.35, "electron_masses_by_direction_mₑ": {"along b": 0.34, "along c": 0.35, "along a": 0.36}, "electron_density_of_states_mass_mₑ": 0.35, "effective_density_of_conduction_states_at_300_K_per_cm3": 5.1e+18, "distance_to_the_next_conduction_band_of_its_spin_eV": 1.41, "hole_mass_mₑ": 2.5, "hole_masses_by_direction_mₑ": {"along a": 2.1, "along b": 2.4, "along c": 3.1}, "hole_density_of_states_mass_mₑ": 5.2, "effective_density_of_valence_states_at_300_K_per_cm3": 3e+20, "distance_to_the_next_valence_band_of_its_spin_eV": 0.0}, "ground_state": {"method": "r²SCAN+U", "program": "dft", "energy_above_hull_meV_per_atom": 19, "magnetic_order": "antiferromagnetic"}, "notes_on_the_results": {"notes": ["The magnetic cell is twice as large as the crystal's primitive cell. That folds the bands, so the next band can be the same one, brought from another wavevector.", "The remaining notes are on the crystal's structure and ground state.", "In its magnetic order, a distortion strains the crystal by up to 0.2%, which is averaged out in the structure that is given."]}, "run_times": {"this_property": ["r²SCAN+U single point with band energies, 5 runs (16 atoms, 245 k-points, spin-polarised): from 23 s (bands at 104 k-points) to 50 s (bands at 320 k-points) on 16 vCPUs (Intel Xeon), summing to 3.3 min.", "BoltzTraP2, band interpolation and Boltzmann transport (16 atoms, 10 bands, 631 irreducible k-points): 16 s on 4 vCPUs (AMD EPYC).", "Together these used 54 vCPU-minutes."]}}